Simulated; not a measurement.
{"formula": "Y3Ru2Ge4", "space_group": "C2/m", "property": "optical response and colour of a metal", "method": {"name": "r²SCAN", "program": "dft", "known_error": "In our tests on 21 metals, its reflectance near 633 nm missed the measured one by 4 percentage points in the median, but by 19 to 28 in copper, TiN and AuAl₂, and in an earlier test by 38 in VN."}, "notes": ["The spectrum is that of independent particles, without local fields or spin–orbit coupling. The free electrons' damping isn't calculated, but taken as 0.1 eV. The transitions between bands are smeared by 0.1 eV, and their lifetimes, which would smooth peaks and dips, are left out.", "A reflectance is a flat surface's at normal incidence, and the colour is that of its mirror reflection in daylight. They and ε are means over polarisations. The film is free-standing and has that mean ε, and the sunlight is AM1.5G. The sphere is far smaller than the wavelength, and a value for a range is a mean over photon energy.", "The lowest plasmon is taken as the first energy at which ε₁ rises through zero with an ε₂ under 2, or under 5 if that zero is sharp. The strongest peak of energy loss can lie far higher. Over 8 eV ε₁ often grazes zero, so the plasmon can be many eV wide, and another zero could have counted. Its energy hasn't been tested against measurement."], "structure": {"cell": {"a": 10.734, "b": 4.311, "c": 8.148, "beta": 109.37}, "sites": [["Y", "2a", 0, 0, 0], ["Y", "4i", 0.3781, 0, 0.3034], ["Ru", "4i", 0.3177, 0, 0.6399], ["Ge", "4i", 0.096, 0, 0.4043], ["Ge", "4i", 0.2863, 0, 0.9211]], "relaxed_in": "r²SCAN", "starting_structure": "a calculated one from the Alexandria database"}, "values": {"unscreened_plasma_energy_of_free_electrons_eV": 2.86, "least_unscreened_plasma_energy_over_polarisations_eV": 2.01, "polarisation_of_plasmon_and_onset": "in the direction in which the crystal conducts best", "lowest_plasmon_eV": 16.49, "interband_onset_eV": null, "reflectance_percent": {"450 nm": 45, "550 nm": 46, "633 nm": 46, "650 nm": 46}, "permittivity_at_633_nm": {"ε1": 4.2, "ε2": 16}, "interband_ε2": {"0.5 eV": 37, "0.75 eV": 42, "1 eV": 33, "1.25 eV": 26, "1.5 eV": 19, "2 eV": 16, "3 eV": 13, "5 eV": 9.1}, "colour_CIELAB": {"L*": 73, "a*": 0, "b*": 1, "C*": 1}, "sunlight_absorbed_by_an_opaque_piece_percent": 48, "daylight_through_a_10_nm_film_percent": 29, "width_of_hyperbolic_range_eV": 0.0, "absorption_of_a_small_sphere_in_water_um2_per_um3": {"400 to 700 nm": 15, "700 to 1350 nm": 6.4}, "mean_interband_ε2_from_800_to_2500_nm": 32}, "ground_state": {"method": "r²SCAN", "program": "dft", "energy_above_hull_meV_per_atom": 3, "magnetic_order": "none"}, "notes_on_the_results": {"notes": ["The free electrons' plasma energy is 2.86 eV (3.2 at 13° from a, 3.2 along b and 2.0 at 33° from c). The plasmon is given for light polarised in the direction in which the crystal conducts best. That polarisation's ε₁ first rises through zero at 0.48 eV, but with an ε₂ of 51 that is too damped to count as a plasmon. The lowest zero that is sharp, or has little loss, is the plasmon at 16.49 eV.", "For light polarised in the direction in which the crystal conducts best, the ε₂ of the transitions between bands is already over 1 at 0.3 eV, the lowest energy that is looked at, so no onset is given. A clear window, in which it stays under 1 just above the plasmon, is looked for only where the plasmon lies under 5 eV.", "At 633 nm, by axis, ε is 0.52 + 17i along b, 4.6 + 19i along c and 7.5 + 11i perpendicular to the bc plane. Depending on the polarisation, the reflectance runs from 38 to 51%, a contrast of 12 points by the unrounded values.", "The absorption of a small sphere of it in water has no strong, clear peak between 0.5 and 5 eV, but rises to 47 μm² per μm³ by 5 eV. The sphere's plasmon needs ε₁ near −3.5 and a small ε₂.", "From 4.53 eV to 5.98 eV, ε₁ is negative for one polarisation and positive for another, and that is the widest of several such stretches. But to count as hyperbolic it has to be larger in size than ε₂ in both, and no such range is 0.05 eV wide. Within that stretch it comes nearest at 5.63 eV, where ε is −1.1 + 9.4i along b and 1.1 + 9.2i at 38° from a."]}, "run_times": {"this_property": ["r²SCAN single point with independent-particle optics (9 atoms, 400 k-points, 200-point k-mesh for the optics, 138 bands, k·p interpolation between the k-points): 40 s on 16 vCPUs (AMD EPYC)."]}}